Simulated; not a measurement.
{"formula": "Ni3VSe4", "space_group": "P-43m", "property": "band gap", "method": {"name": "HSE06, without phonons or spin–orbit coupling", "program": "dft", "known_error": "In our tests on 44 magnetic insulators of 3d metals, HSE06 missed the measured gap, mostly an edge of absorption, by 0.7 eV on average, and was usually too wide."}, "notes": ["HSE06 can open a false gap in a magnetic chalcogenide, pnictide or intermetallic compound of V, Cr, Fe, Co or Ni that is really a metal, or make a real gap far too wide: in one of our tests three times the measured one.", "The remaining notes are on the crystal's structure and ground state.", "Without a U, r²SCAN can turn an insulating sulfide or selenide with moments into a metal, as r²SCAN did GaV₄S₈ in our tests, though most such metals had no gap in HSE06 either.", "r²SCAN can give a metal moments that are too large, or that the real one lacks, and can choose the wrong order."], "caution": "Some of these results are doubtful; see the notes after them.", "structure": {"cell": {"a": 5.433}, "sites": [["Ni", "3c", 0, 0.5, 0.5], ["V", "1b", 0.5, 0.5, 0.5], ["Se", "4e", 0.251, 0.251, 0.251]], "relaxed_in": "r²SCAN", "starting_structure": "a calculated one from the Open Quantum Materials Database"}, "values": {"band_gap_eV": 1.38, "gap_type": "direct", "valence_top_at": "X", "conduction_bottom_at": "X", "least_direct_gap_eV": 1.38, "sizes_of_the_largest_moments_within_atomic_spheres_μB": {"Ni": 0.95, "V": 0.13}}, "ground_state": {"method": "r²SCAN", "program": "dft", "energy_above_hull_meV_per_atom": 9, "band_gap_eV": 0.0, "magnetic_order": "ferromagnetic"}, "notes_on_the_results": {"notes": ["Both edges belong to the minority spin.", "HSE06's state is the lower of two that were found with the d or f orbitals filled differently, by 117 meV per atom.", "The structure was relaxed as a metal's, since r²SCAN leaves it no gap."]}, "run_times": {"this_property": ["HSE06 single point with band energies (8 atoms, 5×5×5 k-mesh, bands at 9 k-points, spin-polarised): 8.1 min on 16 vCPUs (AMD EPYC).", "PBEsol+U single point (8 atoms, 3×3×3 k-mesh, spin-polarised): 16 s on 4 vCPUs (AMD EPYC).", "PBEsol+U search for the lowest filling of the orbitals (8 atoms, 3×3×3 k-mesh, spin-polarised, light settings): 68 s on 4 vCPUs (AMD EPYC).", "PBEsol+U single point, 5 runs (8 atoms, 3×3×3 k-mesh, spin-polarised): 5 to 15 s each on 4 vCPUs (AMD EPYC), summing to 51 s.", "HSE06 single point with band energies, 2 runs (8 atoms, 5×5×5 k-mesh, spin-polarised): 79 s (bands at 13 k-points) and 84 s (bands at 9 k-points) on 16 vCPUs (AMD EPYC).", "Together these used 3.0 vCPU-hours."]}}